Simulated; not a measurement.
{"material": "amorphous Fe₈₀P₁₁Co₉", "nominal_atomic_percent": {"Co": 9.0, "Fe": 80.0, "P": 11.0}, "how_its_cells_were_made": "The learned potential PET-OMat-S 1.0 cooled 4 melts of about 100 atoms (starting temperature 1600 to 1700 K) at 18 K/ps, with its pressure corrected to DFT's, to 45% of their starting temperature, and then to 300 K in a few ps. VASP, in r²SCAN at one k-point, with collinear spin from a ferromagnetic start, then relaxed each glass's atoms and volume at 0 K. So fast a quench leaves more disorder than a real glass has, and the composition may really crystallise or unmix.", "cell": "Number 3 of 4. One cell's values scatter about the glass's.", "atoms_in_the_cell": {"Co": 9, "Fe": 80, "P": 11}, "structure": {"method": "A learned potential's quench, relaxed in r²SCAN by VASP.", "cubic_cell_side_angstrom": 10.613, "positions_angstrom": {"Co": [[3.15, 10.35, 4.7], [0.82, 8.24, 7.12], [8.58, 8.34, 2.58], [4.52, 1.81, 5.73], [8.76, 6.41, 4.13], [1.47, 4.82, 8.2], [3.68, 0.58, 9.76], [5.5, 5.35, 7.48], [0.65, 7.48, 4.81]], "Fe": [[7.2, 4.42, 3.14], [9.37, 10.21, 7.16], [3.38, 5.39, 1.07], [3.26, 6.36, 7.71], [8.42, 6.04, 1.26], [5.62, 0.33, 4.1], [6.58, 4.69, 9.49], [4.73, 6.95, 9.76], [0.84, 0.65, 3.47], [9.92, 3.64, 0.39], [4.83, 5.36, 3.23], [0.93, 9.97, 5.56], [6.44, 6.09, 5.06], [2.44, 2.41, 8.43], [0.85, 3.21, 3.93], [3.51, 3.92, 6.89], [6.95, 8.6, 4.76], [2.34, 6.15, 3.27], [5.22, 7.64, 7.0], [8.41, 0.04, 3.54], [0.62, 6.94, 9.03], [7.64, 3.63, 0.92], [7.93, 4.6, 7.21], [2.08, 8.67, 3.19], [7.95, 2.78, 9.32], [4.67, 8.06, 4.3], [4.77, 1.0, 1.59], [0.15, 9.56, 9.1], [0.83, 2.25, 1.66], [7.07, 7.05, 8.92], [0.51, 5.81, 0.63], [7.47, 0.24, 5.78], [4.27, 9.3, 0.41], [6.68, 7.0, 2.85], [9.22, 2.37, 2.88], [7.02, 1.6, 2.09], [0.07, 9.92, 1.36], [9.92, 1.41, 5.18], [6.3, 9.5, 2.33], [2.7, 10.53, 7.34], [7.33, 2.26, 4.64], [6.03, 2.97, 7.57], [2.04, 1.71, 5.59], [6.39, 0.16, 0.04], [2.93, 8.48, 8.73], [5.46, 2.32, 9.92], [1.59, 3.87, 10.29], [2.05, 7.82, 0.83], [3.2, 3.84, 4.54], [8.18, 9.53, 9.43], [7.26, 8.95, 7.22], [5.48, 9.28, 8.91], [3.14, 2.42, 0.55], [2.87, 8.22, 5.94], [0.92, 1.28, 10.07], [9.91, 4.65, 2.55], [1.81, 5.73, 5.97], [9.59, 7.86, 0.08], [5.04, 9.94, 6.33], [8.64, 2.24, 7.0], [3.14, 1.81, 3.26], [0.02, 7.15, 2.5], [10.34, 3.26, 8.64], [5.18, 3.52, 1.37], [0.54, 1.17, 7.46], [7.0, 0.64, 8.17], [2.39, 0.13, 1.62], [4.08, 5.98, 5.45], [8.99, 3.89, 4.98], [5.66, 3.95, 5.38], [4.08, 4.37, 9.43], [9.27, 7.75, 8.08], [4.41, 7.47, 1.91], [5.98, 5.72, 0.92], [0.55, 3.48, 6.36], [9.15, 1.31, 0.58], [9.23, 8.58, 5.48], [10.03, 5.83, 6.79], [9.12, 5.43, 9.45], [6.72, 8.09, 0.45]], "P": [[7.89, 6.88, 6.47], [8.26, 9.9, 1.11], [0.13, 5.34, 4.55], [9.36, 1.01, 8.92], [2.39, 3.85, 2.28], [5.32, 2.62, 3.51], [10.43, 9.22, 3.63], [2.5, 6.13, 9.83], [2.0, 9.85, 10.26], [4.73, 1.07, 7.9], [4.1, 9.71, 2.74]]}}, "density": {"method": "The volume that VASP's r²SCAN gave after the learned potential's quench.", "known_error": "Against 31 measured amorphous metals it was 3% high on average, and its root-mean-square error in a change was 9%.", "g_per_cm3": 7.42}}